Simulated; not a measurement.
{"film": "Ir", "face": "Ir(211)", "precursor": "Ir(C2H4)2Cp", "co_reactants": ["N2H4"], "abbreviations": {"CpH": "cyclopentadiene, C5H6", "Cp": "cyclopentadienyl, C5H5"}, "about": "A calculated cycle of thermal atomic layer deposition (ALD), in growth on one face of the film itself, so it says nothing of nucleation on another material. Its values are calculated, and use a measurement only where they say so. The precursor and the process may never have been tried, and volatility wasn't calculated. * marks an adsorbed species, (g) a gas and (s) a solid. Formulas show which atoms are joined, and no multiple bonds.", "caveat": "In rev-vdW-DF2's tests of this slab with Cl, CO and an adatom, a finer k-mesh than the energies' moved an energy of adsorption by up to 0.008 eV (0.4%), a wider cell (where the site was the same) by 0.009 eV (0.5%), and more held layers by 0.02 eV (1.2%), where the percentages are of those energies' mean size.", "series": ["Thermal ALD on Ir(211) with N2H4, in which the metal's precursor changes", "Thermal ALD on Ir(211) from Ir(C2H4)2Cp, in which the co-reactant changes", "Thermal ALD from Ir(C2H4)2Cp and N2H4, in which the film or its face changes"], "conditions": "Ir(C2H4)2Cp at 10 Pa for 2 s, then N2H4 at 100 Pa for 10 s, each followed by 5 s in vacuum.", "method": {"slab": "The slab was cut from the crystal at rev-vdW-DF2's lattice (a = 3.859 Å), and is 8.5 Å thick, with its lowest 50% of atoms held. It has (111) terraces three atoms wide, between (100) steps.", "dft": "Plane-wave PAW DFT in our DFT code. Each adsorbed fragment and each step was calculated alone on a slab about 11 to 14 Å wide. Learned potentials proposed poses and paths, and rev-vdW-DF2 gave the structures and the adsorbates' harmonic vibrations. r²SCAN+rVV10, optB88-vdW and RPBE are single points on those. optB88-vdW is close kin to rev-vdW-DF2, so their agreement shows little. RPBE has no dispersion, and can leave a molecule unbound on those structures, which acts as a false barrier to its landing, so its kinetics means little for bulky precursors.", "network": "The steps were listed by rule: the loss of each ligand, the scissions of small fragments, chosen transfers of H and of ligands, and the ways to volatile products. A step outside that list may be faster. A metal complex or silane that any of our cycles doses is taken only in the pose in which it lands, even where a step makes it on the face. Some have a form that is lower by 0.2 to about 2 eV, so such a step can be far too slow. A larger ligand breaks down only by the one or two routes that a rough search with the learned potential PET-MAD found easiest, and takes H in one order. That choice matters: for one Ru precursor, adding other cycles' carbon fragments cut the growth 7 to 600 times, and the precursor's own deposition thousands of times.", "rates": "Harmonic transition-state theory, on the adsorbates' own modes less a saddle's lowest, with those under 50 cm⁻¹ raised to that, and ideal gases with their full entropy. There's no tunnelling, and equivalent paths count once. Diffusion and a molecule's landing in its adsorbed state are assumed to have no barrier. An atom joins or leaves a solid, with no barrier, as a bare adatom. On a flat face a lone one usually lies well above the solid, so the last ligand may leave more easily at a real step or island. A metal atom can also do so with one of the face's O, as at a kink, and in a further run with one halogen. Either can give etching, which may or may not be real. Where DFT's layers of a compound film's own elements, or of Al or Zn, gather into islands, atoms also pass straight between those and the solids, which can speed etching as well as growth, though a step's values are a lone adatom's. Other atoms first have to leave theirs.", "simulation": "Our own mean-field rate equations, with 15 sites a nm² and nothing fitted to measurements, ran from the clean face for up to 100 cycles. Residues can go on building up for thousands, so even a growth that isn't marked as still changing may later fall, or stop. By-products never return, one with a metal, Si or B but no C or H leaves no faster than its vapour pressure in that functional allows (where it isn't also a reactant, and the calculated solids and 100 Pa of O2 can make it up; RPBE's is often many powers of ten above the others', and can give false etching), and the face keeps its structure. In a cycle, residues stay on top and block the face, and a solid that their chemical potentials favour is only noted. The precursor was also run by itself, on the steps that all its cycles on this face share, and once more with its metal's carbides, nitrides, oxides and phosphides free to grow and one atomic layer of the film within reach. Any carbon of its own can also become graphite, with no barrier, in a third such run, and in no other. In those three its own O, and its N except on a nitride, are crowded as its other fragments are. No other solid has a surface of its own, so the model can miss the growth of an oxide that ends a real window. The cycles ended sooner only where they repeated exactly, or were very slow to integrate. Any others are marked as still changing if their deposit varied by over 5% plus 0.005 atoms a nm² in the last 30, unless they swing. A swing's mean can depend on the time steps. Bare foreign adatoms that are under 1e-20 a site name no solid, unless the face also holds islands of them, or bare carbon chains.", "crowding": "A fragment's binding weakens as in DFT's layers of it, or of one with the same two or more atoms other than H, and steeply beyond the densest, which a small cell can make too sharp for a large ligand. Any other, and NH3, is raised by the layer's spreading pressure times its van der Waals footprint, and if it's volatile by at most its binding. Any attraction in DFT's layers is left out, unless single atoms gather into islands. A gas with a calculated vapour pressure counts as volatile above 1e-4 Pa, a sharp switch that can itself start or stop the growth. Only this cycle's own layers lend their curves, so another cycle on this face may crowd the same fragment differently. A molecule that may lie on top of the layer takes almost no room, so one that evaporates slowly can pile up past a layer. A metal complex's saddle is raised as its reactants are, and any other by the mean of its two sides. There are no hydrogen bonds between unlike species, so NH3 and H2O are hindered too much. In 5678 of our rev-vdW-DF2 calculations of a fragment or a saddle in a layer of another, made after this rule was chosen, the mean rise was 0.52 eV, and 0.80 eV by this rule, whose mean error was 0.50 eV (77% of the rises' mean size). 40% of those layers were of O, CO, Cl or F, and 75% on pure metals. A full layer can jam, since a step's products need their whole size in it, which can give a false lack of growth. Growth can be very sensitive to those sizes: making one residue 7% smaller cut one cycle's a hundredfold, and giving fragments that differ only in H their own sizes, in place of one, moved some onsets by over 200 K, in several functionals alike. The model also assumes that H crowds only H, that bare metal atoms crowd only each other, that a co-reactant's own O, N, halogen, Si, B, Al or Zn species crowd only each other (but for O beside a halide or oxide precursor), and that all the rest crowd each other. In DFT's layers those groups do crowd each other. The assumption stands in for a real layer's defects and for reactions on top of it, so the groups' amounts can add up to more than a real face holds. One further run has a single group. Where a layer was calculated in two cells, and its lone fragment binds more strongly in the wider one than in the narrower, that gain is left out, as is any smaller repulsion."}, "checks_against_measurements": ["This model missed our pass mark against published processes (70% of each outcome right, and temperatures within 50 K, better than guessing their median and 75% in order). So did an earlier version, whose cases guided its changes. It ran at its own doses, on flat faces, and is fitted to no case, but wasn't built blind to any. Growth counted, self-limited or not, at any temperature that the paper tried, unless one foreign solid stayed favoured. The figures are rev-vdW-DF2's. Its new cases are too few for a pass. Of 6 processes that grew the metal, it grew it in 3, but all of those are just old cases with one more dose. In 6 that grew an oxide or a nitride, it grew no metal, but nothing else either. For 7 precursors, its temperatures of decomposition were a mean 219 K from the published ones (42% of the absolute temperature; +162 K with its sign), or 120 K (23%; +40 K) if their carbon can become graphite, against 85 K for guessing their median. Many of the published ones are only upper bounds, and one is disputed. On the old cases, which are no test of the changes, it grew the metal in 19 of the 24 that did (RPBE in 4, and rev-vdW-DF2 in 2 if every adsorbate crowds every other), and wrongly in 3 of the 11 that didn't. It was off by 78 K (16%; +58 K) in 18 lowest reported temperatures of growth, against 47 K for guessing, and by 267 K (50%; +255 K) in 8 of decomposition, or 126 K (24%; +37 K) with graphite, against 86 K. Temperatures outside 50 to 650 °C count as those ends, and without graphite 9 of the 15 precursors didn't decompose below 650 °C. Most of the processes that grew the metal burn the ligands of Ru, Rh or Ir, and none confirms the model's growth from a chloride, or of a silicide or an aluminide.", "Against the tabulated enthalpies of 26 whole reactions of 12 precursors (halides, carbonyls and RuO₄), for each molecule of precursor, the mean absolute error was 1.57 eV (47% of the mean size) in rev-vdW-DF2, 1.59 (47%) in r²SCAN+rVV10, 1.94 (57%) in optB88-vdW and 1.76 (52%) in RPBE. Every one was too far uphill in every method, so the methods' spread doesn't show this error. VASP repeated three of them in all but RPBE, and was a further 0.05 to 0.36 eV uphill (2% to 13% of the error). In rev-vdW-DF2, 93 differences between them of over 0.3 eV (5.1 on average) were 15% off, and 95% had the right sign. So rev-vdW-DF2 missed our pass mark (0.5 eV and 15%). For 3 that burn two precursors' ligands, the mean absolute error was 5.53 eV (8.9% of the mean size) in rev-vdW-DF2, 4.46 (7.1%) in r²SCAN+rVV10, 5.67 (9.1%) in optB88-vdW and 4.88 (7.8%) in RPBE. So rev-vdW-DF2 missed our pass mark (the same).", "Against 15 barriers of small molecules on Ru, Rh, Ir and NiAl, derived from measurements (three are those of functionals that match molecular beams, one of them RPBE), the mean absolute error was 0.41 eV (46% of the mean size) in rev-vdW-DF2, 0.50 (55%) in r²SCAN+rVV10, 0.35 (39%) in optB88-vdW and 0.16 (18%) in RPBE. On average rev-vdW-DF2 put the 7 from the gas 0.56 eV (77%) too low, the 5 splittings on the surface 0.29 eV (31%) too low and the 3 recombinations 0.28 eV (22%) too high. In rev-vdW-DF2, 29 differences between them of over 0.2 eV (0.87 on average) were 58% off, and 86% had the right sign. So rev-vdW-DF2 missed our pass mark (0.2 eV and 25%, with differences under 50% off and 85% right in sign). RPBE met it. Trends between faces are barely tested. No measured case had a halogen, a precursor or a large ligand, or was on Mo or a silicide.", "Against 9 binding energies of H, O and small molecules on Ru, Rh and Ir, derived from measurements, the mean absolute error was 0.33 eV (29% of the mean size) in rev-vdW-DF2, 0.49 (43%) in r²SCAN+rVV10, 0.33 (29%) in optB88-vdW and 0.29 (25%) in RPBE. In rev-vdW-DF2, all of them were too strong. RPBE's error is mostly that of NH₃ and two alkanes, which it binds too weakly or not at all. In rev-vdW-DF2, 7 differences between them of over 0.2 eV (0.61 on average) were 25% off, and 100% had the right sign. So rev-vdW-DF2 missed our pass mark (0.2 eV and 25%, with differences under 50% off and 85% right in sign). Trends between faces are barely tested. No measured case had a halogen, a precursor or a large ligand, or was on Mo or a compound."], "this_network": {"fragments": 63, "steps": {"with a saddle": 82, "with no saddle on their lowest proposed path": 2, "with an estimated top": 2}, "layers": 14}, "how_steps_are_given": "Each functional's list is the reaction energy and the barrier (electronic, in eV), and log10 of the rate constant per second at 200, 300 and 400 °C. All are for the bare face, and count from reactants that lie apart, so crowding changes them. A rate is the constant times each reactant's coverage, and a landing's is for one site at its dose's pressure. The bonds and the prefactor are rev-vdW-DF2's, and the prefactor goes with the electronic barrier at 300 °C. The lists of fastest steps rank only scissions, chosen transfers and desorption, and not additions or most other reverse steps, which may be faster.", "cycle": {"simulation": "rev-vdW-DF2's at 375 °C", "outcome": "self-limited growth", "its last cycle's balance for each Ir atom, to two figures, without traces but with side reactions, which an endless supply of gas can make huge": "Ir(C2H4)2Cp(g) + 1.4e+06 N2H4(g) → Ir(s) + 0.53 CpH(g) + 1.4 C2H4(g) + 51 NHNH(g) + 3.4 HCN(g) + 2.8e+06 H2(g) + 1.4e+06 N2(g) + 0.075 CH4(g) + 600 NH3(g)", "route": "One closed route along that cycle's net flows, for one unit of Ir. Others run beside it, so its net reaction needn't be the balance.", "net": {"reaction": "Ir(C2H4)2Cp(g) + 9/16 N2H4(g) → Ir(s) + 7/8 CpH(g) + 7/4 C2H4(g) + 9/8 HCN(g) + 15/16 H2(g)", "agreement": "The functionals agree on the sign at 300 °C, where they differ by up to 0.73 eV, or 35% of its mean size.", "by_other_methods": {"about": "Enthalpy at 298 K, partly from measurement. The gases and the solid's free atoms are in each method, in Gaussians, with rev-vdW-DF2's vibrations. The atoms condense by their elements' measured enthalpies of sublimation (CRC Handbook, 2000), and a compound forms from its elements in rev-vdW-DF2. It has no spin–orbit coupling, whose lowering of a heavy atom would put deposition further downhill. No rate or simulation uses it. Against the tabulated enthalpies of 12 reductions of gaseous halides and oxides by H₂, the mean absolute error was 0.46 eV (20% of the mean size) in ωB97M-V, 0.55 (23%) in ωB97M(2) and 0.35 (15%) in CCSD(T). So ωB97M-V missed our pass mark (0.5 eV and 15%). On the 26 reactions by which the slabs' methods were checked, the mean absolute error was 0.72 eV (21% of the mean size) in ωB97M-V, 0.85 (25%) in ωB97M(2) and 0.32 (9.4%) in CCSD(T). On the 3 that burn ligands, the mean absolute error was 1.68 eV (2.7% of the mean size) in ωB97M-V, 1.68 (2.7%) in ωB97M(2) and 0.32 (2.1%) in CCSD(T) (on the 1 that gave a value). No scored case had Rh or Ir.", "enthalpy_at_25_°C_eV": {"CCSD(T)": 0.93, "ωB97M-V": 0.89, "ωB97M(2)": 1.6}}}, "doses": [{"dose": "Ir(C2H4)2Cp", "sum": "Ir(C2H4)2Cp(g) → Ir(s) + 7/8 CpH(g) + 7/4 C2H4(g) + 3/8 CHCHC*", "steps": [{"step": "Ir(C2H4)2Cp(g) → Ir(C2H4)2(Cp)*", "rev-vdW-DF2": [-4.92, 0.0, 3.7, 3.6, 3.6], "r²SCAN+rVV10": [-5.62, 0.0, 3.7, 3.6, 3.6], "optB88-vdW": [-4.73, 0.0, 3.7, 3.6, 3.6], "RPBE": [-2.34, 0.0, 3.7, 3.6, 3.6]}, {"step": "Ir(C2H4)2(Cp)* → Ir(C2H4)2* + (Cp)*", "rev-vdW-DF2": [-0.82, 0.01, 12.4, 12.4, 12.4], "r²SCAN+rVV10": [-0.85, 0.01, 12.5, 12.5, 12.5], "optB88-vdW": [-0.8, 0.03, 12.2, 12.2, 12.3], "RPBE": [-1.01, 0.02, 12.4, 12.4, 12.4], "bonds_at_the_saddle": "Ir–C 2.44 Å", "log10_prefactor": 12.5}, {"step": "Ir(C2H4)2* → Ir(C2H4)* + C2H4*", "rev-vdW-DF2": [-0.76, 0.13, 11.2, 11.5, 11.7], "r²SCAN+rVV10": [-0.77, 0.11, 11.4, 11.7, 11.8], "optB88-vdW": [-0.78, 0.15, 11.0, 11.3, 11.5], "RPBE": [-0.96, 0.13, 11.2, 11.5, 11.7], "bonds_at_the_saddle": "Ir–C 2.31 Å", "log10_prefactor": 12.6}, {"step": "(Cp)* → cyclo[CCHCHCHCH]* + H*", "times": "1/8", "rev-vdW-DF2": [0.11, 1.16, 2.7, 4.6, 6.0], "r²SCAN+rVV10": [-0.1, 1.06, 3.8, 5.5, 6.7], "optB88-vdW": [0.25, 1.3, 1.2, 3.4, 4.9], "RPBE": [0.51, 1.56, -1.6, 1.1, 3.0], "bonds_at_the_saddle": "C–H 1.48 Å", "log10_prefactor": 14.8}, {"step": "cyclo[CCHCHCHCH]* → CHCHCHCHC*", "times": "1/8", "rev-vdW-DF2": [-0.24, 1.07, 1.9, 3.9, 5.2], "r²SCAN+rVV10": [-0.19, 1.06, 2.0, 4.0, 5.3], "optB88-vdW": [-0.29, 1.13, 1.3, 3.3, 4.8], "RPBE": [-0.46, 1.06, 2.0, 4.0, 5.3], "bonds_at_the_saddle": "C–C 2.01 Å", "log10_prefactor": 13.3}, {"step": "CHCHCHCHC* → CCHCHCHC* + H*", "times": "1/8", "rev-vdW-DF2": [-0.28, 0.38, 10.7, 11.3, 11.7], "r²SCAN+rVV10": [-0.33, 0.32, 11.4, 11.9, 12.2], "optB88-vdW": [-0.19, 0.41, 10.4, 11.0, 11.4], "RPBE": [-0.08, 0.38, 10.7, 11.3, 11.7], "bonds_at_the_saddle": "C–H 1.38 Å", "log10_prefactor": 14.6}, {"step": "CCHCHCHC* → CCHCHCC* + H*", "times": "1/8", "rev-vdW-DF2": [-0.01, 0.83, 5.9, 7.2, 8.1], "r²SCAN+rVV10": [-0.2, 0.75, 6.8, 7.9, 8.8], "optB88-vdW": [0.1, 0.96, 4.5, 6.0, 7.1], "RPBE": [-0.12, 0.91, 5.0, 6.5, 7.5], "bonds_at_the_saddle": "C–H 1.61 Å", "log10_prefactor": 14.5}, {"step": "CCHCHCC* → CCHCHC* + C*", "times": "1/8", "rev-vdW-DF2": [-0.04, 1.28, 0.4, 2.7, 4.4], "r²SCAN+rVV10": [-0.12, 1.35, -0.3, 2.1, 3.8], "optB88-vdW": [-0.05, 1.14, 1.9, 4.0, 5.4], "RPBE": [-0.05, 1.12, 2.1, 4.1, 5.5], "bonds_at_the_saddle": "C–C 2.39 Å", "log10_prefactor": 14.0}, {"step": "CCHCHC* → CHCHC* + C*", "times": "1/8", "rev-vdW-DF2": [-0.35, 1.17, 1.0, 3.1, 4.6], "r²SCAN+rVV10": [-0.51, 1.11, 1.6, 3.6, 5.0], "optB88-vdW": [-0.35, 1.21, 0.6, 2.8, 4.3], "RPBE": [-0.3, 1.25, 0.2, 2.4, 4.0], "bonds_at_the_saddle": "C–C 1.73 Å", "log10_prefactor": 13.4}, {"step": "Ir(C2H4)* → Ir* + C2H4*", "rev-vdW-DF2": [0.06, 0.67, 5.2, 6.5, 7.3], "r²SCAN+rVV10": [0.06, 0.67, 5.3, 6.5, 7.3], "optB88-vdW": [0.07, 0.67, 5.2, 6.5, 7.3], "RPBE": [0.22, 0.84, 3.5, 5.0, 6.1], "bonds_at_the_saddle": "Ir–C 3.08 Å", "log10_prefactor": 12.4}, {"step": "C2H4* → CH2CH* + H*", "times": "1/4", "rev-vdW-DF2": [-0.37, 0.27, 10.9, 11.2, 11.5], "r²SCAN+rVV10": [-0.5, 0.19, 11.7, 11.9, 12.0], "optB88-vdW": [-0.31, 0.34, 10.1, 10.6, 10.9], "RPBE": [-0.34, 0.3, 10.6, 11.0, 11.2], "bonds_at_the_saddle": "C–H 1.53 Å", "log10_prefactor": 13.6}, {"step": "C2H4* → C2H4(g)", "times": "7/4", "rev-vdW-DF2": [2.01, 2.01, -4.3, -0.7, 1.8], "r²SCAN+rVV10": [2.26, 2.26, -7.0, -2.9, -0.1], "optB88-vdW": [1.94, 1.94, -3.6, -0.1, 2.3], "RPBE": [1.32, 1.32, 3.0, 5.3, 7.0], "log10_prefactor": 17.0}, {"step": "CH2CH* → CH2C* + H*", "times": "1/4", "rev-vdW-DF2": [-0.17, 0.55, 8.1, 9.0, 9.5], "r²SCAN+rVV10": [-0.26, 0.52, 8.4, 9.2, 9.8], "optB88-vdW": [-0.08, 0.65, 7.1, 8.1, 8.8], "RPBE": [-0.07, 0.7, 6.5, 7.6, 8.4], "bonds_at_the_saddle": "C–H 1.36 Å", "log10_prefactor": 13.8}, {"step": "CH2C* → CHC* + H*", "times": "1/4", "rev-vdW-DF2": [-0.62, 0.27, 11.4, 11.6, 11.8], "r²SCAN+rVV10": [-0.75, 0.2, 12.0, 12.2, 12.3], "optB88-vdW": [-0.48, 0.4, 9.9, 10.4, 10.8], "RPBE": [-0.38, 0.5, 8.9, 9.6, 10.1], "bonds_at_the_saddle": "C–H 1.44 Å", "log10_prefactor": 14.0}, {"step": "(Cp)* + H* → CpH*", "times": "7/8", "rev-vdW-DF2": [0.3, 1.01, 2.0, 3.9, 5.3], "r²SCAN+rVV10": [0.38, 1.07, 1.4, 3.4, 4.8], "optB88-vdW": [0.21, 1.03, 1.8, 3.7, 5.1], "RPBE": [0.13, 1.02, 1.8, 3.8, 5.1], "bonds_at_the_saddle": "C–H 1.46 Å", "log10_prefactor": 12.8}, {"step": "CpH* → CpH(g)", "times": "7/8", "rev-vdW-DF2": [3.32, 3.32, -16.3, -10.3, -6.2], "r²SCAN+rVV10": [3.75, 3.75, -21.0, -14.2, -9.4], "optB88-vdW": [3.2, 3.2, -15.1, -9.3, -5.3], "RPBE": [2.1, 2.1, -3.4, 0.4, 3.0], "log10_prefactor": 18.9}, {"step": "C* + H* → CH*", "times": "1/4", "rev-vdW-DF2": [-0.05, 0.89, 3.9, 5.6, 6.7], "r²SCAN+rVV10": [0.08, 0.97, 3.1, 4.9, 6.1], "optB88-vdW": [-0.09, 0.9, 3.8, 5.5, 6.7], "RPBE": [-0.12, 0.87, 4.1, 5.7, 6.9], "bonds_at_the_saddle": "C–H 1.51 Å", "log10_prefactor": 13.4}, {"step": "CHC* + CH* → CHCHC*", "times": "1/4", "rev-vdW-DF2": [0.16, 1.56, -3.7, -0.8, 1.3], "r²SCAN+rVV10": [0.22, 1.6, -4.1, -1.1, 1.0], "optB88-vdW": [0.1, 1.53, -3.4, -0.5, 1.5], "RPBE": [0.15, 1.6, -4.1, -1.1, 1.0], "bonds_at_the_saddle": "C–C 2.07 Å", "log10_prefactor": 12.9}, {"step": "Ir* → Ir(s)"}]}, {"dose": "N2H4", "sum": "9/16 N2H4(g) + 3/8 CHCHC* → 9/8 HCN(g) + 15/16 H2(g)", "steps": [{"step": "N2H4(g) → N2H4*", "times": "9/16", "rev-vdW-DF2": [-2.08, 0.0, 5.2, 5.1, 5.1], "r²SCAN+rVV10": [-2.34, 0.0, 5.2, 5.1, 5.1], "optB88-vdW": [-2.02, 0.0, 5.2, 5.1, 5.1], "RPBE": [-1.23, 0.0, 5.2, 5.1, 5.1]}, {"step": "CHCHC* → CHC* + CH*", "times": "3/8", "rev-vdW-DF2": [-0.16, 1.4, -1.1, 1.4, 3.2], "r²SCAN+rVV10": [-0.22, 1.37, -0.8, 1.6, 3.4], "optB88-vdW": [-0.1, 1.43, -1.5, 1.1, 2.9], "RPBE": [-0.15, 1.45, -1.6, 1.0, 2.8], "bonds_at_the_saddle": "C–C 2.07 Å", "log10_prefactor": 13.7}, {"step": "N2H4* → 2 NH2*", "times": "9/16", "rev-vdW-DF2": [-2.42, 0.19, 12.2, 12.4, 12.6], "r²SCAN+rVV10": [-2.56, 0.28, 11.3, 11.7, 12.0], "optB88-vdW": [-2.44, 0.16, 12.6, 12.8, 12.9], "RPBE": [-2.45, 0.14, 12.8, 12.9, 13.1], "bonds_at_the_saddle": "N–N 1.78 Å", "log10_prefactor": 14.1}, {"step": "CHC* → CH* + C*", "times": "3/8", "rev-vdW-DF2": [0.23, 1.35, -0.8, 1.7, 3.4], "r²SCAN+rVV10": [0.16, 1.33, -0.7, 1.8, 3.5], "optB88-vdW": [0.19, 1.31, -0.4, 1.9, 3.6], "RPBE": [0.15, 1.32, -0.5, 1.9, 3.6], "bonds_at_the_saddle": "C–C 2.28 Å", "log10_prefactor": 13.5}, {"step": "NH2* → NH* + H*", "times": "9/8", "rev-vdW-DF2": [0.11, 1.38, 0.6, 2.8, 4.4], "r²SCAN+rVV10": [0.07, 1.41, 0.3, 2.5, 4.1], "optB88-vdW": [0.14, 1.44, -0.1, 2.2, 3.9], "RPBE": [0.14, 1.51, -0.8, 1.6, 3.4], "bonds_at_the_saddle": "N–H 1.48 Å", "log10_prefactor": 14.9}, {"step": "CH* → C* + H*", "times": "3/4", "rev-vdW-DF2": [0.05, 0.94, 4.4, 6.0, 7.1], "r²SCAN+rVV10": [-0.08, 0.89, 4.9, 6.4, 7.4], "optB88-vdW": [0.09, 0.99, 3.9, 5.5, 6.7], "RPBE": [0.12, 0.99, 3.9, 5.5, 6.7], "bonds_at_the_saddle": "C–H 1.51 Å", "log10_prefactor": 14.2}, {"step": "NH* → H* + N*", "times": "9/8", "rev-vdW-DF2": [-0.14, 1.17, 2.2, 4.1, 5.4], "r²SCAN+rVV10": [-0.24, 1.15, 2.4, 4.2, 5.5], "optB88-vdW": [-0.11, 1.23, 1.5, 3.5, 4.9], "RPBE": [-0.13, 1.27, 1.0, 3.1, 4.6], "bonds_at_the_saddle": "N–H 1.41 Å", "log10_prefactor": 14.3}, {"step": "C* + N* → CN*", "times": "9/8", "rev-vdW-DF2": [0.1, 1.28, -0.5, 1.8, 3.5], "r²SCAN+rVV10": [0.18, 1.38, -1.7, 0.9, 2.7], "optB88-vdW": [0.16, 1.32, -1.0, 1.5, 3.2], "RPBE": [0.27, 1.41, -1.9, 0.7, 2.5], "bonds_at_the_saddle": "C–N 2.09 Å", "log10_prefactor": 13.1}, {"step": "CN* + H* → HCN*", "times": "9/8", "rev-vdW-DF2": [0.4, 0.92, 3.3, 5.0, 6.3], "r²SCAN+rVV10": [0.54, 0.98, 2.7, 4.5, 5.8], "optB88-vdW": [0.24, 0.92, 3.3, 5.0, 6.2], "RPBE": [0.12, 0.92, 3.3, 5.0, 6.2], "bonds_at_the_saddle": "C–H 1.49 Å", "log10_prefactor": 13.1}, {"step": "HCN* → HCN(g)", "times": "9/8", "rev-vdW-DF2": [2.01, 2.01, -4.5, -0.9, 1.6], "r²SCAN+rVV10": [2.27, 2.27, -7.3, -3.2, -0.4], "optB88-vdW": [1.92, 1.92, -3.6, -0.1, 2.3], "RPBE": [1.42, 1.42, 1.8, 4.3, 6.0], "log10_prefactor": 16.7}, {"step": "2 H* → H2*, with no saddle by assumption", "times": "15/16", "note": "Many starts of H2* fell apart as they relaxed on the learned potential PET-MAD, so the simulation lets it split and rejoin with no saddle, beside any path that has one. DFT didn't test that."}, {"step": "H2* → H2(g)", "times": "15/16", "rev-vdW-DF2": [0.06, 0.06, 11.6, 11.6, 11.5], "r²SCAN+rVV10": [0.07, 0.07, 11.5, 11.5, 11.4], "optB88-vdW": [0.07, 0.07, 11.4, 11.4, 11.4], "RPBE": [-0.02, 0.0, 12.4, 12.2, 12.1], "log10_prefactor": 12.1}]}]}, "competing_reactions": {"fastest_steps_of_each_reactant_and_ligand": {"Ir(C2H4)2(Cp)*": [{"step": "Ir(C2H4)2(Cp)* → Ir(C2H4)2* + (Cp)*", "values": "as above"}, {"step": "Ir(C2H4)2(Cp)* → Ir(C2H4)(Cp)* + C2H4*", "note": "Its top isn't a converged saddle, but is held where a learned potential's was. In DFT further bonds parted beyond its top.", "rev-vdW-DF2": [-0.57, 0.29, 9.5, 10.1, 10.5], "r²SCAN+rVV10": [-0.55, 0.26, 9.8, 10.3, 10.7], "optB88-vdW": [-0.59, 0.33, 9.1, 9.7, 10.2], "RPBE": [-0.68, 0.31, 9.3, 9.9, 10.3], "log10_prefactor": 12.6}, {"step": "Ir(C2H4)2(Cp)* → Ir(cyclo[CCHCHCHCH])(C2H4)2* + H*", "rev-vdW-DF2": [-0.74, 1.1, 0.7, 2.6, 3.9], "r²SCAN+rVV10": [-0.85, 1.07, 1.0, 2.9, 4.2], "optB88-vdW": [-0.63, 1.23, -0.7, 1.4, 3.0], "RPBE": [-0.68, 1.41, -2.7, -0.2, 1.6], "bonds_at_the_saddle": "C–H 1.42 Å", "log10_prefactor": 12.2}, {"step": "Ir(C2H4)2(Cp)* → Ir(C2H4)2Cp(g)", "rev-vdW-DF2": [4.92, 4.92, -34.6, -25.3, -18.8], "r²SCAN+rVV10": [5.62, 5.62, -42.2, -31.5, -24.1], "optB88-vdW": [4.73, 4.73, -32.7, -23.7, -17.5], "RPBE": [2.34, 2.34, -7.2, -2.7, 0.4], "log10_prefactor": 17.9}], "N2H4*": [{"step": "N2H4* → 2 NH2*", "values": "as above"}, {"step": "N2H4* → NH2NH* + H*", "rev-vdW-DF2": [-0.53, 0.66, 7.7, 8.6, 9.3], "r²SCAN+rVV10": [-0.63, 0.7, 7.3, 8.3, 9.0], "optB88-vdW": [-0.48, 0.7, 7.3, 8.3, 9.0], "RPBE": [-0.38, 0.75, 6.7, 7.8, 8.6], "bonds_at_the_saddle": "N–H 1.50 Å", "log10_prefactor": 14.4}, {"step": "N2H4* → N2H4(g)", "rev-vdW-DF2": [2.08, 2.08, -4.2, -0.5, 2.0], "r²SCAN+rVV10": [2.34, 2.34, -6.9, -2.8, 0.1], "optB88-vdW": [2.02, 2.02, -3.5, 0.1, 2.5], "RPBE": [1.23, 1.23, 4.9, 7.0, 8.4], "log10_prefactor": 17.8}], "C2H4*": [{"step": "C2H4* → CH2CH* + H*", "values": "as above"}, {"step": "C2H4* → 2 CH2*", "rev-vdW-DF2": [-0.19, 1.06, 2.4, 4.3, 5.7], "r²SCAN+rVV10": [-0.26, 1.05, 2.5, 4.4, 5.7], "optB88-vdW": [-0.18, 1.08, 2.1, 4.1, 5.5], "RPBE": [-0.22, 1.05, 2.5, 4.4, 5.7], "bonds_at_the_saddle": "C–C 2.05 Å", "log10_prefactor": 13.6}, {"step": "C2H4* → C2H4(g)", "values": "as above"}], "(Cp)*": [{"step": "(Cp)* → cyclo[CCHCHCHCH]* + H*", "values": "as above"}]}, "the_precursor_alone": {"about": "One dose and purge of the precursor on the clean face at 400 °C, in rev-vdW-DF2's simulation.", "gases_given_off_less_taken_up_per_nm2": {"H2(g)": 5.5, "C2H4(g)": 4.1, "Ir(C2H4)2Cp(g)": -3.4, "CpH(g)": 1.3, "C2H2(g)": 0.0053}, "left_on_each_nm2": {"CHCHC*": 3.8, "CCHCHC*": 0.88, "C2*": 0.64}, "one_of_its_routes": "Ir(C2H4)2Cp(g) → Ir(s) + 5/6 CpH(g) + 1/6 CCHCHC* + 11/6 C2H4(g) + 1/6 CHCHC*", "steps": [{"step": "Ir(C2H4)2Cp(g) → Ir(C2H4)2(Cp)*", "values": "as above"}, {"step": "Ir(C2H4)2(Cp)* → Ir(C2H4)2* + (Cp)*", "values": "as above"}, {"step": "Ir(C2H4)2* → Ir(C2H4)* + C2H4*", "values": "as above"}, {"step": "(Cp)* → cyclo[CCHCHCHCH]* + H*", "times": "1/6", "values": "as above"}, {"step": "cyclo[CCHCHCHCH]* → CHCHCHCHC*", "times": "1/6", "values": "as above"}, {"step": "CHCHCHCHC* → CCHCHCHC* + H*", "times": "1/6", "values": "as above"}, {"step": "CCHCHCHC* → CCHCHCC* + H*", "times": "1/6", "values": "as above"}, {"step": "CCHCHCC* → CCHCHC* + C*", "times": "1/6", "values": "as above"}, {"step": "Ir(C2H4)* → Ir* + C2H4*", "values": "as above"}, {"step": "C2H4* → CH2CH* + H*", "times": "1/6", "values": "as above"}, {"step": "C2H4* → C2H4(g)", "times": "11/6", "values": "as above"}, {"step": "CH2CH* → CH2C* + H*", "times": "1/6", "values": "as above"}, {"step": "CH2C* → CHC* + H*", "times": "1/6", "values": "as above"}, {"step": "(Cp)* + H* → CpH*", "times": "5/6", "values": "as above"}, {"step": "CpH* → CpH(g)", "times": "5/6", "values": "as above"}, {"step": "C* + H* → CH*", "times": "1/6", "values": "as above"}, {"step": "CHC* + CH* → CHCHC*", "times": "1/6", "values": "as above"}, {"step": "Ir* → Ir(s)", "values": "as above"}]}, "by_thermodynamics": {"about": "Each reactant's most favourable overall reaction by itself or with the film, whatever its rate, among the calculated solids and this network's gases, by rev-vdW-DF2's free energy at 300 °C.", "Ir(C2H4)2Cp": {"reaction": "Ir(C2H4)2Cp(g) → Ir(s) + 23/4 C(s) + 13/4 CH4(g)", "agreement": "The functionals agree on the sign at 300 °C, where they differ by up to 0.94 eV, or 14% of its mean size."}, "N2H4": {"reaction": "N2H4(g) → 2 H2(g) + N2(g)", "agreement": "The functionals agree on the sign at 300 °C, where they differ by up to 0.34 eV, or 16% of its mean size."}}, "decomposition_in_the_gas": {"method": "Single points in Gaussian bases in our DFT code, on PBE0-D3(BJ) structures, for the single steps that a search with the learned potential OrbMol-v2 found likeliest. Saddles have transition-state theory's rates, and bonds that break without one a ceiling, from rejoining at every collision. The rates are for 10 Pa of the vapour in 100 Pa of N2, and are forward ones alone, so less is lost where the products rejoin. Surfaces, chains and routes of several steps aren't counted, and can be far faster. Against 5 measured rates of silanes' and aluminium alkyls' eliminations at high pressure, the rates were off by a mean factor of 18.1 in ωB97M-V, 19.8 in PBE0-D3(BJ) and 86.0 in r²SCAN-D4. As free-energy barriers, in ωB97M-V, 8 differences between them of over 0.2 eV (0.68 on average) were 29% off, and 100% had the right sign. So ωB97M-V missed our pass mark (tenfold, with differences under 50% off and 85% right in sign). No transition metal's rate was checked, nor the slowing at low pressure. These rates aren't in the simulation.", "Ir(C2H4)2Cp": {"fastest_at_400_°C": "Ir(C2H4)2Cp → Ir(C2H4)Cp + C2H4", "log10 of a ceiling on the calculated channels' forward rate per second at 200, 300 and 400 °C": {"ωB97M-V": [-3.6, 0.2, 2.9], "PBE0-D3(BJ)": [-4.6, -0.6, 2.2], "r²SCAN-D4": [-4.5, -0.5, 2.4], "ωB97M(2)": [-5.3, -1.1, 1.8], "CCSD(T)": [-4.0, -0.1, 2.7]}}, "N2H4": {"fastest_at_400_°C": "N2H4 → 2 NH2", "doubts": ["The total lacks N2H4 → NHNH + H2, which has no rate but may be faster."], "log10 of a ceiling on the calculated channels' forward rate per second at 200, 300 and 400 °C": {"ωB97M-V": [-16.7, -11.6, -8.0], "PBE0-D3(BJ)": [-16.1, -11.1, -7.6], "r²SCAN-D4": [-13.5, -9.0, -5.9], "ωB97M(2)": [-16.8, -11.7, -8.1], "CCSD(T)": [-15.6, -10.7, -7.3]}}}}, "simulated_growth": {"about": "Simulated every 25 °C. Growth is the metal's atoms a nm² in the last cycle, and counts from 0.15. It's unlimited, as in chemical vapour deposition, if it's over 30 or if a dose of the precursor by itself still deposits over a quarter as much after 200 to 1,900 s of it, on the shared steps, which lack any traps or routes that this cycle's add. That deposit may then still be changing, by tenfold or more. What one reactant deposits otherwise is named at about that share, and etching is a net loss of the metal. Such rates assume an endless supply of gas. Self-limited growth needn't be saturated, since the cycle may clear the residues that stop a reactant by itself. A window is where growth is self-limited, the metal's share of the deposit is within 9 at.% of the film's, the precursor doesn't go on depositing with its residues, and no foreign solid is named. One is named only if it's favoured at the end of every dose (in unlimited growth, of the precursor's), among the elements and the incomplete set of compounds, nearly all binary, that were calculated. The face also has to hold over one atom a nm² of each of its foreign elements, even if only in whole ligands, so a solid may be favoured within a window too. Of several, the one that gains most for each of its atoms is named, though another may be more stable. All four functionals put every checked deposition from a halide, a carbonyl or RuO4 too far uphill, by about half of its enthalpy's mean size, so a lack of growth, or etching, may be false even where they agree.", "doubt": "In the model all sites are alike, and each fragment and top has the best place that was found, so on this face every site can act as the step's edge, and the terraces have no paths of their own. As the precursor lands, a ligand already lets go of much of its hold on the metal, so its binding includes that, and its first barriers aren't those of the whole molecule. Whether a search finds such a form is partly chance, and can make similar precursors' binding differ by over 2 eV. The precursor's carbon has no sink in the model's main runs, so any that stays shuts the face, and limits the growth by assumption. A lack of deposition by the precursor alone, or a window's upper end, is therefore no sign that it's stable. In the other limit, if its carbon can also become graphite with no barrier, which may be too easy, the precursor alone first goes on depositing at 400 °C in rev-vdW-DF2. Only bare C atoms and chains become graphite, so any other fragments can jam the face, and delay that by over 100 K. Whether rev-vdW-DF2 has a window rests on which adsorbates are assumed to crowd each other.", "rev-vdW-DF2": {"outcomes": {"50 °C": "no growth of Ir, with solid C favoured", "75 to 100 °C": "self-limited growth, with solid C favoured", "125 to 275 °C": "no growth of Ir, with solid C favoured", "300 to 325 °C": "self-limited growth, with solid C favoured", "350 to 650 °C": "self-limited growth"}, "°C": [100, 150, 200, 250, 300, 350, 400], "Ir in a cycle": [3.6, 0, 0, 0, 0.28, 5.8, 3.4], "Ir from the precursor alone, with no sink for its carbon": [0, 0, 0, 0, 0, 0, 0], "Ir from the precursor alone, if its residues can form solids, and its carbon graphite, with no barrier": [0, 0.0063, 0.024, 0, 0, 0, 7.9], "still_changing_in_the_last_cycle": "50 to 75 and 125 °C", "earlier_cycles_that_did_grow_where_the_last_doesn't,_if_ten_or_more": {"50 °C": 96, "125 °C": 75}, "C left in broken ligands by its first dose": [12, 16, 15, 16, 16, 16, 16], "at_50_°C_where_the_cycles_give_no_growth": {"left_on_each_nm2": {"NHNH*": 7.7, "H*": 5.6, "CHC*": 5.2, "NH*": 0.71}, "most_limiting_step": "None was found within a few cycles, but making NHNH* → NHN* + H* ten times faster both ways helps later. Over the last 20 of 200 more cycles the mean growth is 0.16 with that haste, and 0.072 without. No other step was followed so long."}}, "r²SCAN+rVV10": {"outcomes": {"50 °C": "no growth of Ir, with solid C favoured", "75 to 125 °C": "self-limited growth, with solid C favoured", "150 to 325 °C": "no growth of Ir, with solid C favoured", "350 to 375 °C": "self-limited growth, with solid C favoured", "400 to 650 °C": "self-limited growth"}, "°C": [100, 150, 200, 250, 300, 350, 400], "Ir in a cycle": [0.43, 0, 0, 0, 0, 0.26, 2.6], "Ir from the precursor alone, with no sink for its carbon": [0, 0, 0, 0, 0, 0, 0], "Ir from the precursor alone, if its residues can form solids, and its carbon graphite, with no barrier": [0, 0, 0.016, 0, 0, 0, 7.0], "still_changing_in_the_last_cycle": "75 to 125 °C", "earlier_cycles_that_did_grow_where_the_last_doesn't,_if_ten_or_more": {"50 °C": 18, "150 °C": 28}, "C left in broken ligands by its first dose": [12, 16, 16, 16, 17, 17, 17], "at_50_°C_where_the_cycles_give_no_growth": {"left_on_each_nm2": {"NHNH*": 8.0, "H*": 5.6, "CHC*": 5.0, "CH3C*": 0.5}, "most_limiting_step": "NHNH* → NHN* + H*, in the dose and purge of N2H4. Its barrier on the bare face is 1.19 eV. Made ten times faster both ways, it raises the growth a few cycles later from 0.048 to 0.12, the most of 13 tried that pile up no residue. Over the last 20 of 200 more cycles the mean growth is 0.15 with that haste, and 0.044 without."}}, "optB88-vdW": {"outcomes": {"50 to 175 °C": "self-limited growth, with solid C favoured", "200 to 250 °C": "no growth of Ir, with solid C favoured", "275 to 300 °C": "self-limited growth, with solid C favoured", "325 to 650 °C": "self-limited growth"}, "°C": [100, 150, 200, 250, 300, 350, 400], "Ir in a cycle": [8.2, 0.23, 0.013, 0, 2.9, 9.8, 6.0], "Ir from the precursor alone, with no sink for its carbon": [0.007, 0.011, 0, 0, 0, 0, 0], "Ir from the precursor alone, if its residues can form solids, and its carbon graphite, with no barrier": [0.01, 0, 0.011, 0.014, 0, 0, 14], "still_changing_in_the_last_cycle": "125 to 200 °C", "earlier_cycles_that_did_grow_where_the_last_doesn't,_if_ten_or_more": {"200 °C": 17}, "C left in broken ligands by its first dose": [9.2, 14, 15, 16, 16, 16, 16]}, "RPBE": {"outcomes": {"50 °C": "no growth of Ir, with solid C favoured", "75 to 175 °C": "self-limited growth, with solid C favoured", "200 °C": "no growth of Ir, with solid C favoured", "225 to 650 °C": "self-limited growth"}, "°C": [100, 150, 200, 250, 300, 350, 400], "Ir in a cycle": [3.3, 7.0, 0.047, 13, 12, 8.9, 5.5], "Ir from the precursor alone, with no sink for its carbon": [0, 0.025, 0, 0, 0, 0, 0], "Ir from the precursor alone, if its residues can form solids, and its carbon graphite, with no barrier": [0, 0.025, 0.01, 0.015, 0, 19, 16], "still_changing_in_the_last_cycle": "50 and 175 to 200 °C", "earlier_cycles_that_did_grow_where_the_last_doesn't,_if_ten_or_more": {"200 °C": 41}, "C left in broken ligands by its first dose": [2.1, 4.4, 7.9, 14, 14, 14, 14], "at_50_°C_where_the_cycles_give_no_growth": {"left_on_each_nm2": {"NHNH*": 6.5, "H*": 3.4, "(Cp)*": 2.1, "CHC*": 1.1}, "most_limiting_step": "None was confirmed. Making (Cp)* + H* → CpH* ten times faster both ways raises the growth a few cycles later from 0.081 to 0.24, the most of 11 tried that pile up no residue, but that gain fades. Over the last 20 of 200 more cycles the mean growth is 0.061 with that haste, and 0.059 without. No other step was followed so long."}}, "rev-vdW-DF2, if every adsorbate crowds every other": {"50 °C": "no growth of Ir, with solid C favoured", "75 to 150 °C": "no growth of Ir", "175 to 375 °C": "no growth of Ir, with solid C favoured", "400 to 450 °C": "self-limited growth, with solid C favoured", "475 to 650 °C": "self-limited growth"}}, "one_simulated_cycle": {"about": "Cycle 3 of rev-vdW-DF2's simulation at 375 °C, on each nm². Only the largest amounts are given.", "doses": [{"dose": "Ir(C2H4)2Cp", "gases_given_off_less_taken_up": {"C2H4(g)": 6.3, "Ir(C2H4)2Cp(g)": -4.5, "H2(g)": 4.3, "CpH(g)": 2.4, "N2(g)": 0.091, "HCN(g)": 0.046}, "left_after_its_purge": {"CHCHC*": 4.1, "N*": 0.95, "CCHCHC*": 0.84, "C2*": 0.42}}, {"dose": "N2H4", "gases_given_off_less_taken_up": {"H2(g)": 12000000, "N2H4(g)": -6200000, "N2(g)": 6200000, "NH3(g)": 2700, "NHNH(g)": 230, "HCN(g)": 15, "CH4(g)": 0.33}, "left_after_its_purge": {"N*": 1.1, "C*": 0.55, "C2*": 0.12}}]}, "simulated_window_up_to_400_°C": {"rev-vdW-DF2": "350 to 400 °C", "r²SCAN+rVV10": "400 °C", "optB88-vdW": "325 to 400 °C", "RPBE": "225 to 400 °C", "agreement": "All have one, and share 400 °C.", "rev-vdW-DF2, if every adsorbate crowds every other": "none", "what the precursor's own deposition leaves of each window if its carbon can also become graphite with no barrier": {"rev-vdW-DF2": "350 to 375 °C", "r²SCAN+rVV10": "none", "optB88-vdW": "325 to 375 °C", "RPBE": "225 to 325 °C"}, "caveat": "Within rev-vdW-DF2's window, a long dose of the precursor by itself favours solid C. It might go on decomposing on that solid, which the model can't show, so a real window may end far lower.", "solids_within_a_cycle": "At 375 °C rev-vdW-DF2 favours solid C after Ir(C2H4)2Cp, by 1.12 eV an atom. The model keeps such atoms on top, for another dose to remove, so a real film may be less pure, or that solid.", "self-limited growth, without the window's other conditions": {"rev-vdW-DF2": "75 to 100 and 300 to 400 °C", "r²SCAN+rVV10": "75 to 125 and 350 to 400 °C", "optB88-vdW": "50 to 175 and 275 to 400 °C", "RPBE": "75 to 175 and 225 to 400 °C"}}}